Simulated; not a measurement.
{"formula": "CsTlBe2F8", "space_group": "C2/m", "property": "effective masses", "method": {"name": "r²SCAN without spin–orbit coupling or phonons, as the bare bands' conductivity masses, averaged over each edge's carriers at 300 K", "program": "The DFT code and BoltzTraP2 26.3.1", "known_error": "We have no test on bands as narrow as its holes', whose masses depend strongly on the functional, and whose real carriers often hop as small polarons, while in our tests the electrons' masses of 12 semiconductors were 8% off HSE06's."}, "notes": ["A carrier's mass is the harmonic mean over directions.", "The distance to the next band is the least at one k-point, among the states within 0.1 eV of the edge.", "Coordinates of k are in the reciprocal axes of the conventional cell.", "The remaining notes are on the crystal's structure and ground state.", "The gap of a halide in r²SCAN is typically 25 to 35% too narrow, by our tests."], "structure": {"cell": {"a": 8.258, "b": 5.466, "c": 8.759, "beta": 96.75}, "sites": [["Cs", "2a", 0, 0, 0], ["Tl", "2c", 0, 0, 0.5], ["Be", "4i", 0.3869, 0, 0.6994], ["F", "4i", 0.2629, 0, 0.5481], ["F", "4i", 0.3187, 0, 0.8482], ["F", "8j", 0.0026, 0.2671, 0.3167]], "relaxed_in": "r²SCAN", "starting_structure": "a calculated one from the Alexandria database"}, "values": {"electron_mass_mₑ": 1.6, "electron_masses_by_direction_mₑ": {"along b": 1.1, "along a": 1.4, "normal to the ab plane": 4.2}, "electron_density_of_states_mass_mₑ": 1.6, "effective_density_of_conduction_states_at_300_K_per_cm3": 5.1e+19, "conduction_bottom_at": "Γ", "distance_to_the_next_conduction_band_eV": 4.37, "hole_mass_mₑ": 16, "hole_masses_by_direction_mₑ": {"at 6° from [10−1]": 8.8, "along b": 26, "at 9° from [101]": 30}, "hole_density_of_states_mass_mₑ": 23, "effective_density_of_valence_states_at_300_K_per_cm3": 2.7e+21, "valence_top_at": "near k = (0, 0.6, 0)", "distance_to_the_next_valence_band_eV": 0.0}, "ground_state": {"method": "r²SCAN", "program": "dft", "energy_above_hull_meV_per_atom": 29, "magnetic_order": "none"}, "run_times": {"this_property": ["r²SCAN single point with band energies, 5 runs (12 atoms, 50 k-points): from 7 s (bands at 177 k-points) to 16 s (bands at 299 k-points) on 16 vCPUs (Intel Xeon), summing to 52 s.", "r²SCAN single point with band energies (12 atoms, 50 k-points, bands at 1 k-point): 11 s on 4 vCPUs (Intel Xeon).", "BoltzTraP2, band interpolation and Boltzmann transport (12 atoms, 5 bands, 525 irreducible k-points): 9 s on 4 vCPUs (AMD EPYC).", "Together these used 15 vCPU-minutes."]}}